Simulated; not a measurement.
{"series": "Ru(EtCp)(dmpd)* + O* → Ru(CH3C(CH)CHC(CH2)CH3)(EtCp)* + OH* (dmpd is 2,4-dimethylpentadienyl, C7H11) (EtCp is ethylcyclopentadienyl, C7H9) on Ru(0001)", "what_changes": "the layer that covers the face", "about": "These values are gathered from the members' own records, and the series may have further members that aren't given here. A pair of members is compared in the methods that have both. The methods disagree on it if two put it in opposite orders, each by more than any stated margin, and it's otherwise too close to tell if one is within that margin. Signs are counted likewise. A percentage is null where the mean size is within the margin. Agreement between methods doesn't show that they're right.", "quantities": [{"quantity": "the top above the reactants, in eV", "methods_and_checks": ["Plane-wave PAW DFT. rev-vdW-DF2 made the structures and vibrations, from starts that learned potentials proposed, and r²SCAN+rVV10, optB88-vdW and RPBE are single points on those structures. optB88-vdW is close kin to rev-vdW-DF2, so their agreement shows little. RPBE has no dispersion, so it binds large fragments too weakly, to the slab and to each other. A star marks what is adsorbed. Energies are electronic, with no zero-point energy unless they say so. PET-MAD ran with D3 dispersion. A covered cell keeps its whole layer, and no barrier to getting through that is counted. Against 15 barriers of small molecules on Ru, Rh, Ir and NiAl, derived from measurements (three are those of functionals that match molecular beams, one of them RPBE), the mean absolute error was 0.41 eV (46% of the mean size) in rev-vdW-DF2, 0.50 (55%) in r²SCAN+rVV10, 0.35 (39%) in optB88-vdW and 0.16 (18%) in RPBE. On average rev-vdW-DF2 put the 7 from the gas 0.56 eV (77%) too low, the 5 splittings on the surface 0.29 eV (31%) too low and the 3 recombinations 0.28 eV (22%) too high. In rev-vdW-DF2, 29 differences between them of over 0.2 eV (0.87 on average) were 58% off, and 86% had the right sign. So rev-vdW-DF2 missed our pass mark (0.2 eV and 25%, with differences under 50% off and 85% right in sign). RPBE met it. Trends between faces are barely tested. No measured case had a halogen, a precursor or a large ligand, or was on Mo or a silicide. That check is of clean faces. Among spectators only two values were checked, water's binding among O on Ru and CO's barrier to burning among O on Rh (with 0.44 of a layer, against the measured 0.5), and the mean absolute error was 0.18 eV (20% of the mean size) in rev-vdW-DF2, 0.33 (37%) in r²SCAN+rVV10, 0.18 (21%) in optB88-vdW and 0.27 (30%) in RPBE. These are too few for a pass."], "members": [{"member": "none", "rev-vdW-DF2": 1.08, "r²SCAN+rVV10": 1.16, "optB88-vdW": 1.1, "RPBE": 1.23}, {"member": "O*, 8 in the cell, or 5.0 a nm²", "rev-vdW-DF2": 1.22, "r²SCAN+rVV10": 1.28, "optB88-vdW": 1.33, "RPBE": 1.5}, {"member": "O*, 12 in the cell, or 7.5 a nm²", "rev-vdW-DF2": 0.76, "r²SCAN+rVV10": 0.77, "optB88-vdW": 0.93, "RPBE": 1.06}], "agreement": {"margin": 0.05, "all methods but RPBE": {"on_each_member's_sign": {"agree": 3, "disagree": 0}, "on_each_pair's_order": {"agree": 3, "disagree": 0}}, "all methods": {"on_each_member's_sign": {"agree": 3, "disagree": 0}, "on_each_pair's_order": {"agree": 3, "disagree": 0}}, "r²SCAN+rVV10 against rev-vdW-DF2": {"on_each_member's_sign": {"agree": 3, "disagree": 0}, "on_each_pair's_order": {"agree": 3, "disagree": 0}, "mean_difference": 0.05, "mean_absolute_difference_as_percent_of_the_mean_size": 4.9, "mean_absolute_difference_in_changes_between_members_as_percent_of_their_mean_size": 15.2}, "optB88-vdW against rev-vdW-DF2": {"on_each_member's_sign": {"agree": 3, "disagree": 0}, "on_each_pair's_order": {"agree": 3, "disagree": 0}, "mean_difference": 0.1, "mean_absolute_difference_as_percent_of_the_mean_size": 9.8, "mean_absolute_difference_in_changes_between_members_as_percent_of_their_mean_size": 32.6}, "RPBE against rev-vdW-DF2": {"on_each_member's_sign": {"agree": 3, "disagree": 0}, "on_each_pair's_order": {"agree": 3, "disagree": 0}, "mean_difference": 0.243, "mean_absolute_difference_as_percent_of_the_mean_size": 23.9, "mean_absolute_difference_in_changes_between_members_as_percent_of_their_mean_size": 32.6}}}]}